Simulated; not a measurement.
{"material": "amorphous Hf₅₉Sc₁₇Zr₁₅Si₉ oxide", "nominal_atomic_percent": {"Hf": 20.24, "O": 65.69, "Sc": 5.83, "Si": 3.09, "Zr": 5.15}, "how_its_cells_were_made": "The learned potential PET-MAD-S 1.6 cooled 6 melts of about 100 atoms (starting temperature 4100 to 4500 K) at 90 to 98 K/ps, with its pressure corrected to DFT's, to 45% of their starting temperature, and then to 300 K in a few ps. VASP, in r²SCAN+rVV10 without spin, then relaxed each glass's atoms and volume at 0 K. Springs kept the hot anions from pairing. So fast a quench leaves more disorder than a real glass has, and the composition may really crystallise or unmix.", "cells": 6, "density": {"method": "The volume that VASP's r²SCAN+rVV10 gave after the learned potential's quench.", "known_error": "It was 4% from the measured density (root mean square) in 45 oxide glasses and dense films.", "g_per_cm3": 7.34}, "thermal_conductivity": {"method": "Calculated by the harmonic theory of Allen and Feldman, in r²SCAN+rVV10 without spin, by our plane-wave PAW DFT code. That relaxed each cell's atoms again at its volume, to 0.003 eV/Å, and found its force constants by perturbation theory, at 500 eV and Γ. They were interpolated to 4×4×4 wavevectors, with the long-ranged forces of the Born charges. A mode's diffusivity sums its couplings to the others by the heat flux, and we gave that sum's delta function a Gaussian's standard deviation of 1.1 to 1.2 meV, which is four spacings of the lower half of the modes. The modes have Bose–Einstein statistics, and the structure is frozen at every temperature. Anharmonicity, the long free paths of sound waves, any electrons' heat and a film's interfaces are left out.", "known_error": "It usually reads low, and it failed its check on films. For about 55 bulk oxide glasses at room temperature, it gave a median 0.8 of the measured value, and 0.65 to 1.1 for eight in ten. About a quarter of those were measured as diffusivities, which we multiplied by our own heat capacities. For 19 oxide and nitride films the median was 0.8 too, but that range was 0.5 to 1.6, and it predicted the changes between one laboratory's films no better than assuming none. In–Zn and In–Ga–Zn oxides read 0.45 to 0.75, and no oxide of Hf or Zr could be checked. Other temperatures are nearly unchecked, and the cold values can be much lower still, as Si₃N₄'s was at 100 K.", "numerical_tests": "In tests on three to fourteen oxide cells each, other k-points, a higher cutoff or HSE06 moved the value at 300 K by under 2%. Twice the atoms moved Al₂O₃'s by 2%, and SiO₂'s by −1 ± 8%. VASP's force constants, with our own sum, agreed within 3% in two cells.", "cautions": ["Some of these results are doubtful; see the notes after them."], "at_300_k_w_per_m_k": 0.83, "its_standard_error_over_the_cells": 0.009, "by_cell_at_300_k_w_per_m_k": {"1": 0.797, "2": 0.838, "3": 0.84, "4": 0.81, "5": 0.847, "6": 0.849}, "thermal_diffusivity_at_300_k_mm2_per_s": 0.335, "by_temperature_w_per_m_k": {"100 K": 0.399, "150 K": 0.56, "200 K": 0.681, "250 K": 0.768, "300 K": 0.83, "400 K": 0.908, "500 K": 0.951, "600 K": 0.977}, "notes_on_the_results": {"cautions": ["In cell 4, some interpolated modes away from Γ are imaginary, and are left out."]}}, "minimum_thermal_conductivity": {"method": "Cahill and Pohl's formula, for comparison, with the speeds of sound from Voigt's averages of VASP's r²SCAN+rVV10 elastic constants. For those a learned potential proposed how the ions follow a strain.", "known_error": "For about 75 oxides and nitrides, the value at 300 K was a median 1.0 times the measured one, and 0.7 to 1.6 for eight in ten. Such cells' Young's moduli average about a fifth under the measured ones, so the speeds are probably a tenth low.", "longitudinal_and_transverse_speeds_km_per_s": [5.2, 2.67], "at_300_k_w_per_m_k": 0.97, "at_high_temperature_w_per_m_k": 1.1}, "thermodynamics": {"method": "Our harmonic sums over the same r²SCAN+rVV10 modes of our DFT code, at constant volume.", "known_error": "They weren't checked against measurements. They leave out anharmonicity, expansion, the glass transition and the configurational entropy.", "heat_capacity_j_per_g_k": {"100 K": 0.135, "150 K": 0.207, "200 K": 0.263, "250 K": 0.306, "300 K": 0.338, "400 K": 0.378, "500 K": 0.402, "600 K": 0.417}, "vibrational_entropy_at_300_k_j_per_k_and_mole_of_atoms": 19.1, "zero_point_energy_mev_per_atom": 71.1}, "vibrations": {"method": "Our sums over the same harmonic r²SCAN+rVV10 modes and Allen–Feldman diffusivities of our DFT code, with the cells pooled. A participation ratio is 1 where all atoms share a mode's energy equally.", "known_error": "They weren't checked against measurements. In four cells of various glasses, VASP's wavenumbers agreed within about 5 cm⁻¹ (root mean square). So small a cell describes the lowest band poorly, and overstates a localised mode's participation ratio.", "columns": ["per cent of the modes", "their mean diffusivity in mm²/s", "per cent of the conductivity at 300 K", "their mean participation ratio at Γ", "per cent of the infrared intensity at Γ, by the Born charges of every cell"], "by_wavenumber_per_cm": {"0 to 100": [8.4, 0.587, 19.7, 0.21, 0.7], "100 to 200": [17.5, 0.363, 24.5, 0.29, 4.3], "200 to 300": [16.0, 0.298, 17.0, 0.39, 15.2], "300 to 400": [14.7, 0.299, 14.0, 0.38, 24.3], "400 to 500": [14.0, 0.289, 11.3, 0.35, 24.6], "500 to 600": [11.8, 0.27, 7.4, 0.31, 14.6], "600 to 700": [7.2, 0.277, 3.8, 0.28, 5.3], "700 to 800": [5.7, 0.213, 1.9, 0.18, 3.5], "800 to 900": [2.3, 0.084, 0.2, 0.06, 2.5], "900 to 1000": [1.6, 0.065, 0.1, 0.05, 3.3], "1000 to 1100": [0.7, 0.065, 0.0, 0.03, 1.6], "1100 to 1200": [0.1, 0.022, 0.0, 0.02, 0.1]}}, "dielectric_response": {"method": "Perturbation theory in r²SCAN+rVV10 by our DFT code, on a shifted 2×2×2 mesh, with the ions' part from the harmonic modes at Γ. One soft mode can dominate that part in a cell, so these are medians over every cell.", "known_error": "These weren't themselves checked against measurements. In 356 oxide cells both constants were a median 2% above those of a method in VASP, whose static constant erred by about 25% against measured oxides. That one was 1.6 to 1.8 times too high for five of nine films with much La or Zr, and only 0.4 to 0.6 of the four highest measured constants, those of Nb₂O₅, SrTa₂O₆, LaLuO₃ and a bismuth borate.", "electronic_dielectric_constant": 4.2, "static_dielectric_constant": 19.3, "mean_born_charges_e": {"Hf": 4.95, "O": -2.43, "Sc": 3.77, "Si": 3.56, "Zr": 5.01}}, "run_times": ["r²SCAN+rVV10 relaxation, perturbation theory with a field and Allen–Feldman sums in our DFT code, 6 runs (99 to 102 atoms): 497 to 812 s each on 16 vCPUs (AMD EPYC)."]}